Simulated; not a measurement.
{"formula": "BaLa2WO7", "space_group": "P2_1/c", "property": "effective masses", "method": {"name": "r²SCAN without spin–orbit coupling or phonons, as the bare bands' conductivity masses, averaged over each edge's carriers at 300 K", "program": "The DFT code and BoltzTraP2 26.3.1"}, "notes": ["A carrier's mass is the harmonic mean over directions.", "The distance to the next band is the least at one k-point, among the states within 0.1 eV of the edge.", "Spin–orbit coupling on its heavy atoms can change the masses markedly.", "Coordinates of k are in the reciprocal axes of the conventional cell.", "The remaining notes are on the crystal's structure and ground state.", "In a wide-gap oxide of Ti, V, Nb, Ta, Mo or W, the gap in r²SCAN is typically 0 to 15% below the measured edge of absorption, by our tests."], "caution": "Some of these results are doubtful; see the notes after them.", "structure": {"cell": {"a": 8.906, "b": 5.84, "c": 12.881, "beta": 105.07}, "sites": [["Ba", "4e", 0.0176, 0.0174, 0.3654], ["La", "4e", 0.3042, 0.5127, 0.4162], ["La", "4e", 0.4333, 0.0176, 0.6319], ["W", "4e", 0.2182, 0.0264, 0.1616], ["O", "4e", 0.0045, 0.0263, 0.1572], ["O", "4e", 0.1931, 0.2383, 0.0418], ["O", "4e", 0.2051, 0.7305, 0.5692], ["O", "4e", 0.2423, 0.189, 0.7479], ["O", "4e", 0.2648, 0.6457, 0.7927], ["O", "4e", 0.4425, 0.0471, 0.1784], ["O", "4e", 0.4949, 0.2381, 0.4901]], "relaxed_in": "r²SCAN", "starting_structure": "a calculated one from the Materials Project"}, "values": {"electron_mass_mₑ": 3.2, "electron_masses_by_direction_mₑ": {"along b": 1.4, "at 6° from c": 5.7, "at 6° from the normal to the bc plane": 15}, "electron_density_of_states_mass_mₑ": 4.0, "effective_density_of_conduction_states_at_300_K_per_cm3": 2e+20, "conduction_bottom_at": "zone-boundary point k = (0.5, 0, 0)", "distance_to_the_next_conduction_band_eV": 0.0, "hole_mass_mₑ": 6.7, "hole_masses_by_direction_mₑ": {"at 11° from c": 5.2, "along b": 5.9, "at 11° from the normal to the bc plane": 12}, "hole_density_of_states_mass_mₑ": 8.1, "effective_density_of_valence_states_at_300_K_per_cm3": 5.8e+20, "valence_top_at": "near k = (0.25, 0, 0.25)", "distance_to_the_next_valence_band_eV": 0.0}, "ground_state": {"method": "r²SCAN", "program": "dft", "energy_above_hull_meV_per_atom": 0, "magnetic_order": "none"}, "notes_on_the_results": {"notes": ["The remaining notes are on the crystal's structure and ground state.", "The crystal's relaxation began in space group Pc with 44 atoms in the primitive cell, and ended within 0.03 Å of the higher symmetry of space group P2_1/c."], "on_the_method": {"known_error": "We have no test on bands as narrow as its electrons' and holes', whose masses depend strongly on the functional, and whose real carriers often hop as small polarons."}}, "run_times": {"this_property": ["r²SCAN single point with band energies, 7 runs (44 atoms, 18 k-points): from 14 s (bands at 1 k-point) to 3.9 min (bands at 320 k-points) on 16 vCPUs (AMD EPYC), summing to 14 min.", "BoltzTraP2, band interpolation and Boltzmann transport (44 atoms, 21 bands, 551 irreducible k-points): 22 s on 4 vCPUs (AMD EPYC).", "Together these used 3.7 vCPU-hours."]}}